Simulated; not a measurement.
{"material": "amorphous SiO₂/largely crystalline HfO₂ with an oxide layer of 75% Sm and 25% P", "family": "dipole layers between amorphous silica and largely crystalline hafnia", "design": {"dopant": "Sm", "codopant": "P", "share": 25}, "added_cations_1e14_per_cm2": {"P": 1.81, "Sm": 5.44}, "method": "Learned potentials made this structure. NEP89 quenched the two films, and PET-MAD relaxed them, and then, with every mass set to 25 u, melted the middle of the stack at 5000 K, held it at 3200 K for 4.5 ps, cooled it to 1400 K in 9 ps and then to 100 K, and relaxed it. r²SCAN in our DFT code at 500 eV (PAW, Γ point, dipole correction) then relaxed it for up to 12 steps, towards 0.12 eV/Å. Atoms tagged 0 stayed where the potentials put them, and those tagged 2 moved as one body. The undoped stacks' and crystalline oxides' values were calculated beforehand in our DFT code, with the same PAW files. A threshold shift is the vacuum step of a blank, which is the same stack with a layer of HfO₂, less this stack's. The learned potential is poor for open 4f shells, so it melted Y in place of Sm, and only the DFT relaxation tells the two apart. There Sm is trivalent, with its 4f electrons held in the core, so their levels are left out of the gap. In trials with P alone, no chain of bonds joined the silica to the hafnia in 3 of 16 cells. The shift of such a cell is that of two separate faces with the oxide between them, and not of a bonded gate stack.", "check_against_measurements": "This method missed its check: for six elements, differences between mean shifts were 0.32 V off, where 0.25 was allowed and predicting no change gives 0.44. That supports a large change's direction, and not its size. The other quantities are unchecked. No measured shift was compared for P. No measured shift was compared for Sm.", "limits": "There is no silicon channel, gate metal or fixed charge, and the layer was put at the interface by hand. The potentials have no explicit long-range electrostatics. PET-MAD's energies favour large dipoles more than r²SCAN's do, so it probably exaggerates differences between layers. The slab's free faces can set its gap. The melt's height is fixed by an assumed volume for each oxide, which the added thickness mostly repeats.", "note": "This is one small glass. Its step scatters from glass to glass by 0.6 to 1.2 V, depending on the layer, so only the mean of many is a prediction. A state's shares are as our DFT code divides it among the atoms, and another division would give other shares.", "caution": "Some of these results are doubtful; see the notes after them.", "zero_of_the_shifts": "The blank only adds HfO₂ to HfO₂, which should shift nothing, yet its vacuum step lies 0.26 ± 0.05 V from that of the stack with no layer, for an unknown cause. So the zero of these shifts is unsure by about that much, and those from the blank were mostly more negative than the measured ones.", "threshold_shift_of_all_cells_V": {"mean": -0.531, "standard_error": 0.08, "cells": 126, "mean_from_the_stack_with_no_layer": -0.278}, "r2SCAN": {"vacuum_step_hafnia_less_silica_eV": -0.653, "slab_gap_eV": 3.898, "highest_filled_state_shares": {"Si": 0.0, "O": 0.96, "Hf": 0.04, "Sm": 0.0, "P": 0.0}, "lowest_empty_state_shares": {"Si": 0.0, "O": 0.46, "Hf": 0.54, "Sm": 0.0, "P": 0.0}, "threshold_shift_V": -1.368, "largest_force_left_eV_per_angstrom": 0.053, "dopants": {"P": {"effective_coordination_number": 3.87, "oxygen_bond_angstrom": 1.54, "share_of_its_oxygens_on_Si": 0.12, "share_of_its_oxygens_on_Hf": 0.38}, "Sm": {"effective_coordination_number": 5.64, "oxygen_bond_angstrom": 2.339, "share_of_its_oxygens_on_Si": 0.21, "share_of_its_oxygens_on_Hf": 0.67}}, "Si_O_Si_bridges": 45, "oxygens_on_one_Si": 6, "O_O_bonds": 0}, "structure_from_the_learned_potentials": {"cell_angstrom": [10.5, 10.5, 30.0], "elements": "Si O O Si O O Si O O O O O O O O O O O Si Si O Si O O O O Si Si O O Si O O Si Si O Si O Si Si O O O O Si Si O O O O O O O Si Si O O O Si Si Si O O Si O O O Si O O O Si O Hf Hf O Hf O O O Hf O O Hf O O O O O O Hf Hf Hf O O O O Hf O Hf Hf O O Hf Hf O O Hf O Hf Hf O Hf O Hf O Hf O O O O O Hf O O Hf O O O Hf O O O O O O O O O O O Hf O Hf Sm P O Sm O Sm Sm O O O O O O Sm O O Sm O P O O O", "tags": "1101100101110010011011110110010001000101000001111001001000110110100010101112221221122122211212112222111212211222211211112211221211212112212211121111111111111111111111", "positions_angstrom": [[5.303, 9.762, 11.184], [3.613, 6.628, 10.119], [6.627, 9.704, 5.64], [9.41, 2.25, 12.1], [8.377, 6.414, 12.195], [6.718, 4.893, 7.834], [4.509, 2.993, 8.547], [5.876, 2.946, 9.426], [7.6, 8.615, 7.932], [10.216, 0.847, 12.323], [5.71, 5.92, 11.68], [6.523, 9.785, 10.144], [5.556, 5.339, 5.497], [1.045, 4.351, 6.158], [4.033, 10.052, 10.213], [8.348, 3.036, 8.497], [1.243, 9.675, 5.771], [7.609, 4.723, 10.363], [0.892, 4.449, 12.588], [0.204, 8.68, 6.548], [4.896, 8.356, 11.845], [6.635, 1.323, 13.264], [2.218, 0.218, 12.767], [0.419, 5.984, 12.787], [4.457, 6.346, 7.616], [7.828, 2.052, 12.42], [4.34, 6.821, 11.6], [7.862, 9.688, 6.717], [9.864, 2.401, 6.46], [1.194, 4.278, 10.97], [4.021, 10.445, 8.657], [7.293, 3.114, 6.049], [2.915, 6.08, 5.524], [0.751, 2.976, 10.103], [3.371, 5.82, 8.679], [4.822, 3.277, 6.968], [7.117, 3.914, 9.078], [8.994, 9.438, 9.967], [1.555, 5.878, 6.413], [7.222, 6.094, 11.114], [3.652, 4.265, 9.097], [3.831, 10.454, 5.536], [1.917, 5.953, 7.994], [3.85, 1.557, 8.746], [6.113, 4.17, 6.495], [1.149, 0.492, 11.6], [7.249, 7.305, 10.058], [9.919, 8.294, 13.206], [5.739, 0.303, 12.346], [1.891, 1.73, 6.389], [5.171, 9.845, 7.675], [1.646, 1.747, 10.689], [8.015, 0.734, 7.206], [0.844, 2.901, 6.894], [9.887, 7.07, 12.165], [9.223, 9.119, 6.039], [2.683, 10.059, 7.821], [0.941, 3.118, 8.507], [10.481, 8.83, 9.774], [7.594, 8.775, 9.526], [2.395, 0.167, 6.334], [3.418, 6.594, 12.907], [7.55, 0.456, 14.451], [8.362, 2.306, 7.026], [1.037, 9.716, 10.606], [4.749, 7.971, 5.618], [0.517, 7.113, 6.156], [4.431, 6.442, 6.002], [10.379, 7.413, 10.612], [0.293, 8.938, 8.155], [9.716, 2.63, 10.545], [5.069, 9.499, 6.076], [5.75, 4.916, 18.141], [7.482, 2.851, 20.874], [6.413, 6.488, 16.894], [3.752, 9.075, 22.684], [4.87, 7.327, 22.972], [6.235, 0.324, 24.445], [5.18, 7.299, 20.77], [3.751, 5.58, 22.684], [4.868, 0.326, 22.97], [3.003, 7.369, 15.43], [7.94, 9.402, 19.832], [7.533, 9.069, 24.073], [3.752, 2.078, 22.682], [3.806, 10.093, 14.848], [9.003, 5.573, 22.684], [6.279, 2.07, 22.486], [8.677, 0.32, 24.495], [7.759, 4.66, 20.326], [3.43, 5.424, 14.782], [2.285, 9.074, 24.077], [0.758, 5.463, 20.193], [3.428, 3.828, 24.496], [8.681, 0.304, 16.669], [5.432, 3.469, 20.615], [8.677, 3.818, 24.494], [4.867, 3.828, 22.97], [8.682, 7.322, 24.501], [7.53, 2.069, 24.071], [1.146, 10.391, 17.015], [4.769, 7.481, 17.652], [5.114, 10.142, 18.718], [2.282, 2.076, 24.072], [2.834, 7.171, 17.555], [0.986, 3.826, 24.446], [9.004, 9.069, 22.684], [9.076, 7.744, 19.242], [7.185, 7.048, 18.969], [10.121, 7.321, 22.976], [10.117, 3.821, 22.971], [1.033, 9.065, 22.493], [7.532, 5.57, 24.073], [0.341, 1.386, 18.396], [5.981, 9.092, 20.235], [3.434, 7.328, 24.503], [0.965, 2.104, 20.302], [2.084, 6.596, 19.321], [9.984, 0.678, 20.739], [2.626, 9.23, 17.498], [6.281, 9.068, 22.489], [6.24, 7.322, 24.446], [4.544, 1.524, 19.518], [1.659, 3.811, 19.371], [6.236, 3.824, 24.444], [2.282, 5.576, 24.076], [4.196, 2.48, 17.864], [1.029, 2.07, 22.488], [10.057, 9.204, 18.239], [9.08, 0.427, 18.963], [6.28, 5.571, 22.488], [6.988, 8.25, 16.088], [1.03, 5.57, 22.49], [10.154, 3.685, 20.896], [5.388, 5.505, 15.439], [3.428, 0.327, 24.495], [9.002, 2.069, 22.68], [1.926, 1.415, 16.056], [0.991, 7.321, 24.451], [0.986, 0.326, 24.446], [2.738, 1.271, 20.089], [6.05, 5.52, 19.996], [10.056, 7.136, 20.8], [10.118, 0.32, 22.971], [2.31, 8.762, 13.97], [9.716, 5.577, 16.935], [2.154, 4.165, 13.548], [5.623, 3.327, 16.381], [5.365, 0.336, 21.001], [2.089, 3.314, 17.179], [9.122, 8.672, 15.203], [5.558, 2.205, 14.043], [2.632, 5.36, 16.716], [7.565, 1.742, 19.31], [9.921, 5.922, 18.514], [10.097, 6.898, 16.236], [10.141, 3.43, 12.961], [4.958, 9.496, 16.574], [7.812, 2.604, 15.876], [3.672, 3.452, 15.438], [3.295, 1.626, 14.241], [6.205, 0.891, 16.538], [7.595, 1.12, 15.923], [0.632, 9.468, 15.376], [0.033, 4.356, 16.651], [8.195, 5.424, 16.736]]}, "structure_after_r2SCAN": {"cell_angstrom": [10.5, 10.5, 30.0], "elements": "Si O O Si O O Si O O O O O O O O O O O Si Si O Si O O O O Si Si O O Si O O Si Si O Si O Si Si O O O O Si Si O O O O O O O Si Si O O O Si Si Si O O Si O O O Si O O O Si O Hf Hf O Hf O O O Hf O O Hf O O O O O O Hf Hf Hf O O O O Hf O Hf Hf O O Hf Hf O O Hf O Hf Hf O Hf O Hf O Hf O O O O O Hf O O Hf O O O Hf O O O O O O O O O O O Hf O Hf Sm P O Sm O Sm Sm O O O O O O Sm O O Sm O P O O O", "tags": "1101100101110010011011110110010001000101000001111001001000110110100010101112221221122122211212112222111212211222211211112211221211212112212211121111111111111111111111", "positions_angstrom": [[5.281, 9.666, 11.169], [3.621, 6.627, 10.094], [6.627, 9.704, 5.64], [9.454, 2.03, 12.03], [8.396, 6.436, 12.163], [6.718, 4.893, 7.834], [4.509, 2.993, 8.547], [5.873, 2.952, 9.424], [7.6, 8.615, 7.932], [10.189, 0.581, 12.141], [5.733, 5.869, 11.67], [6.547, 9.666, 10.19], [5.556, 5.339, 5.497], [1.045, 4.351, 6.158], [4.042, 9.988, 10.185], [8.348, 3.036, 8.497], [1.243, 9.675, 5.771], [7.644, 4.665, 10.384], [0.96, 4.16, 12.582], [0.204, 8.68, 6.548], [4.824, 8.283, 11.863], [6.713, 1.152, 13.181], [2.233, 0.108, 12.609], [0.373, 5.658, 12.636], [4.457, 6.346, 7.616], [7.869, 1.877, 12.307], [4.347, 6.728, 11.567], [7.862, 9.688, 6.717], [9.864, 2.401, 6.46], [1.379, 3.927, 11.01], [4.021, 10.445, 8.657], [7.293, 3.114, 6.049], [2.915, 6.08, 5.524], [0.772, 2.772, 10.057], [3.371, 5.82, 8.679], [4.822, 3.277, 6.968], [7.117, 3.914, 9.078], [9.028, 9.224, 10.027], [1.555, 5.878, 6.413], [7.241, 6.044, 11.101], [3.652, 4.265, 9.097], [3.831, 10.454, 5.536], [1.917, 5.953, 7.994], [3.85, 1.557, 8.746], [6.113, 4.17, 6.495], [1.14, 0.236, 11.462], [7.209, 7.188, 9.975], [10.256, 8.099, 12.97], [5.675, 0.249, 12.291], [1.891, 1.73, 6.389], [5.171, 9.845, 7.675], [1.547, 1.392, 10.398], [8.015, 0.734, 7.206], [0.844, 2.901, 6.894], [9.997, 6.85, 12.008], [9.223, 9.119, 6.039], [2.683, 10.059, 7.821], [0.941, 3.118, 8.507], [10.497, 8.606, 9.736], [7.603, 8.671, 9.528], [2.395, 0.167, 6.334], [3.392, 6.398, 12.812], [7.612, 0.144, 14.239], [8.362, 2.306, 7.026], [1.108, 9.353, 10.621], [4.749, 7.971, 5.618], [0.517, 7.113, 6.156], [4.431, 6.442, 6.002], [10.392, 7.106, 10.412], [0.293, 8.938, 8.155], [9.73, 2.534, 10.511], [5.069, 9.499, 6.076], [5.706, 4.677, 18.007], [7.734, 2.557, 20.663], [6.479, 6.246, 16.81], [3.912, 8.681, 22.445], [5.029, 6.933, 22.734], [6.394, -0.07, 24.206], [5.272, 6.934, 20.575], [3.91, 5.186, 22.445], [5.027, -0.068, 22.731], [3.381, 7.293, 15.347], [8.049, 9.07, 19.617], [7.693, 8.675, 23.834], [3.912, 1.684, 22.443], [3.896, 9.961, 14.592], [9.162, 5.179, 22.446], [6.438, 1.676, 22.248], [8.837, -0.074, 24.256], [7.888, 4.337, 20.003], [3.561, 5.278, 14.714], [2.444, 8.68, 23.838], [0.848, 5.124, 19.999], [3.588, 3.433, 24.258], [8.888, -0.048, 16.402], [5.59, 3.126, 20.435], [8.837, 3.424, 24.255], [5.027, 3.434, 22.731], [8.842, 6.927, 24.262], [7.689, 1.675, 23.832], [1.236, 10.15, 16.832], [4.872, 7.242, 17.64], [5.266, 9.855, 18.488], [2.441, 1.682, 23.834], [2.943, 6.995, 17.449], [1.145, 3.432, 24.207], [9.164, 8.675, 22.445], [9.186, 7.412, 19.036], [7.281, 6.75, 18.819], [10.281, 6.927, 22.737], [10.277, 3.427, 22.732], [1.192, 8.67, 22.254], [7.692, 5.176, 23.834], [0.424, 1.087, 18.207], [6.075, 8.705, 19.954], [3.593, 6.934, 24.264], [1.102, 1.727, 20.091], [2.154, 6.274, 19.149], [10.127, 0.277, 20.521], [2.705, 9.013, 17.389], [6.44, 8.673, 22.25], [6.4, 6.927, 24.208], [4.703, 1.187, 19.327], [1.807, 3.487, 19.285], [6.395, 3.43, 24.206], [2.441, 5.182, 23.837], [4.383, 2.128, 17.667], [1.188, 1.676, 22.25], [10.166, 8.858, 18.025], [9.189, 0.068, 18.779], [6.439, 5.177, 22.249], [7.073, 7.955, 15.962], [1.19, 5.176, 22.252], [10.177, 3.269, 20.653], [5.514, 5.34, 15.295], [3.588, -0.067, 24.256], [9.161, 1.674, 22.442], [2.009, 1.168, 15.86], [1.15, 6.926, 24.213], [1.146, -0.068, 24.207], [2.861, 0.92, 19.81], [6.133, 5.157, 19.852], [10.157, 6.789, 20.583], [10.278, -0.074, 22.732], [2.393, 8.545, 13.744], [9.673, 5.164, 16.763], [2.22, 3.966, 13.551], [5.896, 3.085, 16.25], [5.473, -0.074, 20.77], [2.199, 3.099, 17.022], [9.191, 8.364, 14.984], [5.729, 2.094, 13.994], [2.536, 5.278, 16.47], [7.726, 1.431, 19.119], [9.994, 5.582, 18.299], [9.945, 6.465, 15.982], [10.253, 3.101, 12.963], [5.047, 9.218, 16.302], [8.107, 2.264, 15.593], [3.83, 3.341, 15.37], [3.393, 1.536, 14.036], [6.451, 0.622, 16.398], [7.801, 0.811, 15.714], [0.762, 9.112, 15.263], [0.018, 3.973, 16.464], [8.142, 4.942, 16.685]]}, "notes_on_the_results": {"known_limit": "Where our DFT code holds a lanthanide's 4f shell in the core, it uses pslibrary's PAW files with an added f projector. That projector was set by agreement with VASP, so a repeat in VASP isn't wholly independent. "}, "run_times": ["melt and quench of 2 cells with the learned potential PET-MAD, 64 runs (166 atoms): 2,978 to 6,451 s each on 4 vCPUs (AMD EPYC, Intel Xeon).", "r²SCAN relaxation in our DFT code, 128 runs (166 atoms): 169 to 1,270 s each on 16 vCPUs (AMD EPYC, Intel Xeon).", "HSE06 single point in our DFT code, 3 runs (166 atoms): 434 to 578 s each on 16 vCPUs (AMD EPYC)."]}